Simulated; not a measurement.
{"formula": "BaMnS2", "space_group": "Cmcm", "property": "shifts of the vibrations at Γ with pressure", "method": {"name": "harmonic modes at Γ, from force constants by displacements in r²SCAN+rVV10, in cells with 2% less and more volume, with the shape and atoms relaxed, in the same magnetic order", "program": "The DFT code, with our own scripts for the modes and their slopes", "known_error": "We haven't tested a magnet's slopes against measurement, but in 14 insulators without moments, half of 62 measured slopes, all under 10 cm⁻¹ per GPa, were met within 0.4."}, "notes": ["A Grüneisen parameter is −d ln ν/d ln V, and a slope is that times the frequency over the bulk modulus, both at zero pressure and 0 K.", "Under 50 cm⁻¹ neither a Grüneisen parameter nor a slope counts as a value, since a small error in the forces can change them much.", "In our tests, two codes' Grüneisen parameters differed by up to 0.15 for lines above 170 cm⁻¹, and mostly by up to 0.4 for those from 90 to 150, and none under 90 was compared. For a line near 90 cm⁻¹ that pressure softens fast, they were −5.9 and −4.4.", "Polar modes are taken at their transverse frequencies.", "The magnetic order lowers the symmetry, and so splits some lines. Their means are given.", "The remaining notes are on the crystal's structure and ground state.", "A non-collinear magnetic order, of which none was calculated, may be lower.", "Without a U, the gap in r²SCAN+rVV10 of a compound with moments on an open d shell can be several times too narrow.", "r²SCAN+rVV10 can choose the wrong magnetic order, or give one to a crystal that really has none."], "caution": "Some of these results are doubtful; see the notes after them.", "structure": {"cell": {"a": 4.102, "b": 13.968, "c": 6.96}, "sites": [["Ba", "4c", 0, 0.3761, 0.25], ["Mn", "4c", 0, 0.1127, 0.25], ["S", "4a", 0, 0, 0], ["S", "4c", 0, 0.701, 0.25]], "relaxed_in": "r²SCAN+rVV10", "starting_structure": "a calculated one from the Materials Project"}, "values": {"highest_mode_slope_cm-1_per_GPa": 10.3, "highest_mode_gruneisen_parameter": 1.29, "least_gruneisen_parameter_of_modes_from_50_cm-1": -0.3, "modes": [{"frequency_cm-1": 27, "symmetry": "B1u", "allowed_in": "infrared", "gruneisen_parameter": null, "slope_cm-1_per_GPa": null, "kinetic_energy_and_motion": "S 65%, Ba 27%"}, {"frequency_cm-1": 69, "symmetry": "B3g", "allowed_in": "Raman", "gruneisen_parameter": 2.9, "slope_cm-1_per_GPa": 4.0, "kinetic_energy_and_motion": "Ba 92%"}, {"frequency_cm-1": 80, "symmetry": "B1g", "allowed_in": "Raman", "gruneisen_parameter": 1.7, "slope_cm-1_per_GPa": 2.7, "kinetic_energy_and_motion": "Ba 85%"}, {"frequency_cm-1": 87, "symmetry": "Ag", "allowed_in": "Raman", "gruneisen_parameter": 1.5, "slope_cm-1_per_GPa": 2.6, "kinetic_energy_and_motion": "Ba 86%"}, {"frequency_cm-1": 100, "symmetry": "B3u", "allowed_in": "infrared", "gruneisen_parameter": 1.2, "slope_cm-1_per_GPa": 2.4, "kinetic_energy_and_motion": "Mn 50%, Ba 32%, S 18%"}, {"frequency_cm-1": 103, "symmetry": "B1g", "allowed_in": "Raman", "gruneisen_parameter": 1.1, "slope_cm-1_per_GPa": 2.3, "kinetic_energy_and_motion": "Mn 63%, S 22%, Ba 15%"}, {"frequency_cm-1": 119, "symmetry": "B1u", "allowed_in": "infrared", "gruneisen_parameter": -0.3, "slope_cm-1_per_GPa": -0.6, "kinetic_energy_and_motion": "Mn 50%, S 41%"}, {"frequency_cm-1": 123, "symmetry": "B3g", "allowed_in": "Raman", "gruneisen_parameter": 0.7, "slope_cm-1_per_GPa": 1.8, "kinetic_energy_and_motion": "S 89%"}, {"frequency_cm-1": 127, "symmetry": "B2u", "allowed_in": "infrared", "gruneisen_parameter": 1.5, "slope_cm-1_per_GPa": 3.8, "kinetic_energy_and_motion": "Ba 44%, Mn 35%, S 21%"}, {"frequency_cm-1": 143, "symmetry": "Au", "allowed_in": "neither Raman nor infrared", "gruneisen_parameter": 1.2, "slope_cm-1_per_GPa": 3.5, "kinetic_energy_and_motion": "S 100%"}, {"frequency_cm-1": 163, "symmetry": "B3u", "allowed_in": "infrared", "gruneisen_parameter": 1.5, "slope_cm-1_per_GPa": 4.8, "kinetic_energy_and_motion": "S 85%"}, {"frequency_cm-1": 167, "symmetry": "B1u", "allowed_in": "infrared", "gruneisen_parameter": 1.9, "slope_cm-1_per_GPa": 6.2, "kinetic_energy_and_motion": "S 89%"}, {"frequency_cm-1": 180, "symmetry": "Ag", "allowed_in": "Raman", "gruneisen_parameter": 1.37, "slope_cm-1_per_GPa": 4.9, "kinetic_energy_and_motion": "S 45%, Mn 42%"}, {"frequency_cm-1": 194, "symmetry": "B3g", "allowed_in": "Raman", "gruneisen_parameter": 0.57, "slope_cm-1_per_GPa": 2.2, "kinetic_energy_and_motion": "Mn 89%"}, {"frequency_cm-1": 224, "symmetry": "B2u", "allowed_in": "infrared", "gruneisen_parameter": 1.47, "slope_cm-1_per_GPa": 6.5, "kinetic_energy_and_motion": "S 76%, Mn 22%"}, {"frequency_cm-1": 250, "symmetry": "B2u", "allowed_in": "infrared", "gruneisen_parameter": 1.08, "slope_cm-1_per_GPa": 5.3, "kinetic_energy_and_motion": "S 93%"}, {"frequency_cm-1": 262, "symmetry": "Ag", "allowed_in": "Raman", "gruneisen_parameter": 1.02, "slope_cm-1_per_GPa": 5.3, "kinetic_energy_and_motion": "S 52%, Mn 48%; stretches Mn–S"}, {"frequency_cm-1": 302, "symmetry": "B3u", "allowed_in": "infrared", "gruneisen_parameter": 1.75, "slope_cm-1_per_GPa": 10.5, "kinetic_energy_and_motion": "S 72%, Mn 28%; stretches Mn–S"}, {"frequency_cm-1": 305, "symmetry": "B1g", "allowed_in": "Raman", "gruneisen_parameter": 1.73, "slope_cm-1_per_GPa": 10.5, "kinetic_energy_and_motion": "S 73%, Mn 26%; stretches Mn–S"}, {"frequency_cm-1": 353, "symmetry": "B1u", "allowed_in": "infrared", "gruneisen_parameter": 1.52, "slope_cm-1_per_GPa": 10.6, "kinetic_energy_and_motion": "S 80%, Mn 20%; stretches Mn–S"}, {"frequency_cm-1": 399, "symmetry": "B2u", "allowed_in": "infrared", "gruneisen_parameter": 1.29, "slope_cm-1_per_GPa": 10.3, "kinetic_energy_and_motion": "S 85%; stretches Mn–S"}], "bulk_modulus_GPa": 50, "percent_change_of_axes_for_1_percent_of_volume": {"a": 0.25, "b": 0.23, "c": 0.52}}, "ground_state": {"method": "r²SCAN+rVV10", "program": "dft", "energy_above_hull_meV_per_atom": 0, "magnetic_order": "antiferromagnetic"}, "notes_on_the_results": {"notes": ["The line at 27 cm⁻¹ moves too unevenly on the two sides to have a single slope. Squeezing and stretching give Grüneisen parameters of 15.77 and −7.18. Any other figure for such a line is the mean of the two sides', and counts as no value.", "In its harmonic spectrum, by frozen waves, a mode at Γ or on the zone's boundary is too soft, beside the calculation's noise, to be sure of its frequency or that it's real.", "The remaining notes are on the crystal's structure and ground state.", "The crystal's relaxation began in space group Pnma with 16 atoms in the primitive cell, and ended within 0.03 Å of the higher symmetry of space group Cmcm."]}, "run_times": {"this_property": ["r²SCAN+rVV10 relaxation in a fixed cell, 9 runs (32 atoms, 48 k-points, spin-polarised): from 33 s (1 step) to 92 s (7 steps) on 16 vCPUs (AMD EPYC), summing to 9.3 min.", "r²SCAN+rVV10 finite-difference Γ-point phonons with their ground state, 3 runs (32 atoms, 24 k-points, spin-polarised): 6.7 to 22 min each on 16 vCPUs, summing to 36 min.", "Together these used 12 vCPU-hours."]}}